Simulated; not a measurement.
{"formula": "C4H12O14P2Zn", "space_group": "P-1", "property": "phonon spectrum", "method": {"name": "harmonic phonons by finite displacements in r²SCAN+rVV10", "program": "The DFT code for the forces and phonopy 4.13 for the interpolation, with our own scripts for the force constants and sums", "known_error": "In our tests of r²SCAN on insulators without moments, the highest optical frequency at Γ, without any longitudinal shift, was typically 1.3% from the measured one (91 crystals) and the entropy at 298 K 1.2% (62), with nine in ten within about 6 and 4%, but one soft polar mode was 30% too low."}, "notes": ["The force constants are from frozen waves at 8 distinct wavevectors, on a superlattice that is at least 10 Å across.", "The LO–TO splitting is from Born charges and ε∞ found by perturbation theory with r²SCAN.", "The optical frequencies at Γ are without the shift of the longitudinal modes.", "The sums over the modes are given whether or not the crystal survives to each temperature, and leave out anharmonicity and thermal expansion.", "An instability between the calculated wavevectors could be missed, as could a weak one to a uniform strain.", "The Debye temperature is that of a Debye spectrum with the same mean frequency, and can lie far from the usual one, which rests on the sound waves.", "The dispersion's lines are in the reciprocal axes of the conventional cell, and run from Γ up to the wave that doubles the primitive cell. A point with * is interpolated, which is least sure for the lowest branches, and can make a real mode imaginary. At ζ = 0 the longitudinal modes have their shift for that direction. Only the lowest and the highest modes are listed, and … stands for the rest.", "Wavevectors q are in the reciprocal axes of the conventional cell.", "The remaining notes are on the crystal's structure and ground state.", "The gap in r²SCAN+rVV10 is typically 20 to 30% too narrow, by our tests."], "caution": "Some of these results are doubtful; see the notes after them.", "structure": {"cell": {"a": 5.085, "b": 5.202, "c": 11.654, "alpha": 79.33, "beta": 88.55, "gamma": 84.78}, "sites": [["Zn", "1a", 0, 0, 0], ["H", "2i", 0.0227, 0.8682, 0.6904], ["H", "2i", 0.19, 0.2389, 0.4049], ["H", "2i", 0.2052, 0.2365, 0.8012], ["H", "2i", 0.3867, 0.8324, 0.8232], ["H", "2i", 0.4394, 0.1736, 0.8915], ["H", "2i", 0.4493, 0.7228, 0.4641], ["C", "2i", 0.0254, 0.3028, 0.3447], ["C", "2i", 0.2081, 0.6042, 0.5879], ["P", "2i", 0.2645, 0.4423, 0.1459], ["O", "2i", 0.0898, 0.5124, 0.2555], ["O", "2i", 0.1432, 0.2382, 0.0963], ["O", "2i", 0.2924, 0.7077, 0.0709], ["O", "2i", 0.2813, 0.1021, 0.8641], ["O", "2i", 0.2938, 0.792, 0.5092], ["O", "2i", 0.3008, 0.3741, 0.6044], ["O", "2i", 0.4625, 0.669, 0.7959]], "relaxed_in": "r²SCAN+rVV10", "starting_structure": "a measured one from the Crystallography Open Database"}, "values": {"has_imaginary_modes": false, "highest_frequency_cm-1": 3594, "optical_frequencies_at_gamma_cm-1": [62, 64, 82, 82, 105, 114, 118, 120, 120, 134, 137, 145, 156, 164, 179, 182, 184, 208, 236, 239, 244, 256, 269, 281, 308, 310, 334, 349, 360, 370, 389, 400, 444, 459, 514, 516, 521, 541, 550, 563, 567, 574, 637, 640, 673, 688, 707, 710, 811, 816, 854, 856, 922, 924, 937, 939, 939, 941, 1002, 1010, 1019, 1030, 1089, 1115, 1120, 1128, 1220, 1231, 1256, 1258, 1289, 1295, 1313, 1322, 1391, 1397, 1453, 1460, 1487, 1499, 1652, 1663, 1670, 1717, 2778, 2885, 2942, 2943, 3040, 3041, 3084, 3084, 3108, 3119, 3580, 3586], "highest_longitudinal_frequency_at_gamma_cm-1": 3594, "frequencies_at_zone_boundary_cm-1": {"q = (0, 0, 1/2)": [28, 36, 50, 55, 67, 70, 70, 86, 112, 121, 122, 128, 135, 136, 147, 155, 166, 179, 184, 188, 215, 239, 242, 242, 261, 265, 281, 306, 317, 334, 349, 363, 372, 394, 395, 443, 463, 510, 519, 537, 539, 557, 558, 565, 574, 639, 640, 670, 695, 702, 711, 811, 816, 858, 859, 921, 926, 938, 938, 940, 952, 1001, 1012, 1019, 1031, 1115, 1120, 1127, 1134, 1220, 1233, 1257, 1258, 1289, 1306, 1315, 1322, 1391, 1398, 1453, 1460, 1490, 1499, 1652, 1666, 1668, 1717, 2778, 2913, 2943, 2945, 3040, 3041, 3084, 3084, 3108, 3120, 3586, 3587], "q = (1/2, 1/2, 0)": [41, 61, 79, 82, 88, 98, 102, 106, 109, 119, 126, 138, 143, 151, 156, 158, 169, 185, 187, 194, 216, 225, 236, 246, 249, 271, 281, 299, 308, 336, 340, 350, 378, 383, 398, 445, 470, 508, 519, 526, 530, 547, 560, 571, 576, 646, 653, 670, 691, 700, 719, 814, 816, 855, 858, 919, 921, 924, 929, 953, 956, 996, 1012, 1015, 1037, 1075, 1085, 1118, 1119, 1235, 1248, 1256, 1258, 1280, 1303, 1327, 1332, 1391, 1401, 1457, 1459, 1485, 1521, 1653, 1670, 1680, 1724, 2783, 2884, 2973, 2974, 3040, 3041, 3084, 3084, 3117, 3140, 3582, 3582], "q = (1/2, 1/2, 1/2)": [45, 67, 75, 82, 84, 93, 102, 107, 116, 120, 122, 133, 138, 153, 153, 168, 169, 183, 187, 197, 217, 221, 237, 247, 248, 267, 282, 306, 308, 327, 344, 351, 374, 384, 398, 450, 466, 511, 516, 521, 537, 550, 557, 571, 576, 647, 650, 673, 682, 708, 717, 814, 816, 852, 859, 919, 921, 924, 929, 952, 956, 996, 1012, 1015, 1037, 1074, 1087, 1115, 1121, 1235, 1249, 1253, 1260, 1279, 1303, 1328, 1332, 1390, 1401, 1457, 1459, 1485, 1521, 1653, 1670, 1680, 1724, 2783, 2884, 2973, 2975, 3040, 3041, 3084, 3084, 3117, 3140, 3582, 3582], "q = (0, 1/2, 1/2)": [48, 61, 61, 82, 96, 98, 103, 108, 109, 125, 128, 129, 137, 146, 167, 174, 178, 190, 197, 202, 211, 230, 240, 246, 253, 263, 272, 292, 292, 324, 325, 353, 382, 398, 402, 444, 473, 509, 517, 518, 539, 551, 558, 566, 575, 649, 661, 675, 691, 708, 715, 810, 810, 856, 864, 917, 922, 926, 928, 936, 942, 995, 1012, 1018, 1032, 1087, 1092, 1116, 1117, 1240, 1254, 1258, 1277, 1283, 1296, 1319, 1334, 1389, 1401, 1456, 1460, 1488, 1506, 1652, 1666, 1671, 1760, 2778, 2881, 2990, 3011, 3040, 3040, 3084, 3084, 3112, 3117, 3581, 3586], "q = (0, 1/2, 0)": [55, 59, 64, 67, 90, 98, 100, 109, 120, 124, 124, 133, 137, 150, 162, 177, 179, 189, 195, 202, 216, 230, 242, 245, 256, 263, 270, 278, 306, 311, 333, 357, 378, 396, 402, 448, 468, 510, 514, 520, 540, 549, 560, 566, 575, 651, 658, 674, 692, 707, 715, 808, 814, 852, 865, 918, 921, 926, 928, 937, 942, 995, 1012, 1018, 1032, 1088, 1091, 1116, 1117, 1241, 1252, 1259, 1278, 1282, 1296, 1319, 1335, 1390, 1400, 1456, 1460, 1488, 1506, 1652, 1666, 1670, 1760, 2778, 2881, 2993, 3007, 3040, 3040, 3084, 3084, 3112, 3118, 3582, 3585], "q = (1/2, 0, 1/2)": [56, 68, 78, 81, 87, 94, 98, 105, 106, 108, 115, 123, 132, 146, 153, 156, 181, 185, 195, 200, 218, 225, 240, 241, 243, 276, 278, 278, 294, 320, 335, 366, 368, 391, 396, 453, 468, 518, 527, 539, 551, 553, 561, 571, 579, 634, 637, 666, 688, 709, 729, 810, 811, 855, 856, 923, 927, 933, 934, 962, 966, 1001, 1017, 1017, 1032, 1087, 1095, 1119, 1120, 1221, 1233, 1254, 1255, 1286, 1300, 1322, 1329, 1383, 1403, 1455, 1459, 1495, 1502, 1654, 1670, 1677, 1710, 2779, 2924, 2940, 2941, 3040, 3042, 3084, 3084, 3136, 3182, 3580, 3585], "q = (1/2, 0, 0)": [58, 62, 69, 70, 88, 92, 96, 100, 112, 116, 122, 128, 136, 144, 149, 163, 176, 184, 192, 200, 220, 225, 239, 242, 243, 272, 275, 284, 299, 315, 336, 366, 377, 379, 399, 449, 470, 520, 527, 540, 550, 554, 558, 570, 580, 633, 638, 672, 679, 711, 729, 809, 813, 856, 857, 924, 928, 929, 936, 960, 968, 1001, 1017, 1018, 1034, 1083, 1097, 1117, 1121, 1221, 1233, 1254, 1255, 1286, 1300, 1321, 1330, 1383, 1403, 1455, 1459, 1495, 1502, 1654, 1669, 1678, 1710, 2779, 2924, 2940, 2942, 3040, 3042, 3084, 3084, 3133, 3187, 3582, 3584]}, "dispersion_cm-1": {"(ζ, 0, 0)": {"ζ = 0": [0, 0, 0, 62, 64, 82, 82, 105, 114, 118, 120, 121, 134, 143, 145, 159, 164, "…", 3084, 3108, 3177, 3583, 3586], "ζ = 1/4*": [41, 50, 62, 70, 73, 84, 92, 99, 106, 110, 121, 126, 142, 147, 150, "…", 3084, 3122, 3182, 3582, 3585], "ζ = 1/2": [58, 62, 69, 70, 88, 92, 96, 100, 112, 116, 122, 129, 136, 144, 149, "…", 3084, 3133, 3187, 3582, 3584]}, "(0, ζ, 0)": {"ζ = 0": [0, 0, 0, 62, 64, 82, 82, 105, 115, 118, 120, 120, 134, 137, 145, 164, 169, "…", 3084, 3108, 3120, 3586, 3586], "ζ = 1/4*": [34, 43, 63, 65, 82, 90, 102, 112, 114, 117, 122, 129, 137, 140, 150, "…", 3084, 3110, 3119, 3583, 3586], "ζ = 1/2": [55, 59, 63, 67, 90, 98, 100, 109, 120, 124, 124, 133, 137, 150, 162, 177, "…", 3084, 3112, 3118, 3582, 3585]}, "(0, 0, ζ)": {"ζ = 0": [0, 0, 0, 63, 64, 82, 83, 105, 116, 118, 120, 120, 134, 138, 145, 161, 164, 179, "…", 3084, 3108, 3119, 3586, 3587], "ζ = 1/4*": [18, 22, 33, 58, 66, 74, 82, 96, 113, 117, 122, 126, 136, 137, 143, "…", 3084, 3108, 3120, 3586, 3587], "ζ = 1/2": [28, 36, 50, 55, 67, 70, 70, 86, 112, 121, 122, 128, 135, 136, 147, "…", 3084, 3108, 3120, 3586, 3587]}}, "density_of_states": {"bin_width_cm-1": 200, "percent_of_modes": [20, 15, 10, 6, 11, 7, 9, 5, 4, 0, 0, 0, 0, 1, 3, 6, 0, 2]}, "mean_frequency_cm-1": 977, "mean_frequency_by_element_cm-1": {"Zn": 169, "H": 1673, "C": 913, "P": 639, "O": 503}, "debye_temperature_of_the_mean_frequency_K": 1873, "widest_gap_cm-1": 1017, "branch_groups": [{"branches": 35, "range_cm-1": [0, 405], "kinetic_energy_percent": {"O": 70}}, {"branches": 1, "range_cm-1": [443, 453], "kinetic_energy_percent": {"O": 82}}, {"branches": 1, "range_cm-1": [459, 473], "kinetic_energy_percent": {"O": 78}}, {"branches": 8, "range_cm-1": [506, 580], "kinetic_energy_percent": {"O": 54, "P": 16, "C": 15, "H": 13}}, {"branches": 6, "range_cm-1": [633, 730], "kinetic_energy_percent": {"H": 61, "O": 26, "C": 10}}, {"branches": 2, "range_cm-1": [808, 821], "kinetic_energy_percent": {"H": 92}}, {"branches": 2, "range_cm-1": [851, 868], "kinetic_energy_percent": {"O": 65, "P": 14, "C": 12}}, {"branches": 6, "range_cm-1": [917, 971], "kinetic_energy_percent": {"O": 39, "H": 36, "C": 15}}, {"branches": 1, "range_cm-1": [995, 1002], "kinetic_energy_percent": {"H": 92}}, {"branches": 2, "range_cm-1": [1010, 1019], "kinetic_energy_percent": {"C": 48, "H": 44}}, {"branches": 1, "range_cm-1": [1029, 1041], "kinetic_energy_percent": {"H": 85, "C": 10}}, {"branches": 4, "range_cm-1": [1074, 1142], "kinetic_energy_percent": {"O": 59, "C": 20, "P": 16}}, {"branches": 6, "range_cm-1": [1220, 1306], "kinetic_energy_percent": {"H": 49, "O": 28, "C": 12, "P": 11}}, {"branches": 2, "range_cm-1": [1313, 1344], "kinetic_energy_percent": {"H": 79, "O": 11}}, {"branches": 2, "range_cm-1": [1383, 1403], "kinetic_energy_percent": {"H": 67, "C": 24}}, {"branches": 2, "range_cm-1": [1453, 1460], "kinetic_energy_percent": {"H": 92}}, {"branches": 2, "range_cm-1": [1485, 1521], "kinetic_energy_percent": {"H": 45, "C": 43, "O": 12}}, {"branches": 3, "range_cm-1": [1652, 1680], "kinetic_energy_percent": {"H": 69, "C": 20, "O": 11}}, {"branches": 1, "range_cm-1": [1710, 1760], "kinetic_energy_percent": {"C": 64, "O": 31}}, {"branches": 1, "range_cm-1": [2777, 2783], "kinetic_energy_percent": {"H": 91}}, {"branches": 3, "range_cm-1": [2875, 3016], "kinetic_energy_percent": {"H": 93}}, {"branches": 2, "range_cm-1": [3040, 3042], "kinetic_energy_percent": {"H": 95}}, {"branches": 2, "range_cm-1": [3084, 3085], "kinetic_energy_percent": {"H": 91}}, {"branches": 2, "range_cm-1": [3108, 3187], "kinetic_energy_percent": {"H": 94}}, {"branches": 2, "range_cm-1": [3580, 3594], "kinetic_energy_percent": {"H": 94}}], "zero_point_energy_meV_per_atom": 181.6, "vibrational_free_energy_meV_per_atom": {"50 K": 181, "100 K": 180, "200 K": 174, "298 K": 163, "600 K": 109, "1000 K": -5}, "vibrational_entropy_J_per_K_mol_atoms": {"50 K": 1.2, "100 K": 3.6, "200 K": 8.3, "298 K": 12.3, "600 K": 22.3, "1000 K": 31.8}, "isochoric_heat_capacity_J_per_K_mol_atoms": {"50 K": 2.3, "100 K": 5.0, "200 K": 8.7, "298 K": 11.4, "600 K": 17.0, "1000 K": 20.4}, "isochoric_specific_heat_at_298_K_J_per_g_K": 0.917, "mean_on_site_force_constant_N_per_m": {"Zn": 148, "H": 229, "C": 870, "P": 1060, "O": 462}, "rms_displacement_along_one_axis_at_298_K_Å": {"Zn": 0.109, "H": 0.186, "C": 0.136, "P": 0.103, "O": 0.145}, "rms_displacement_along_one_axis_at_0_K_Å": {"Zn": 0.046, "H": 0.134, "C": 0.064, "P": 0.045, "O": 0.07}, "rms_displacement_by_axis_at_298_K_Å": {"Zn": {"a": 0.103, "b": 0.098, "c": 0.12}, "H": {"a": 0.186, "b": 0.188, "c": 0.192}, "C": {"a": 0.138, "b": 0.146, "c": 0.131}, "P": {"a": 0.099, "b": 0.092, "c": 0.114}, "O": {"a": 0.148, "b": 0.134, "c": 0.157}}}, "ground_state": {"method": "r²SCAN+rVV10", "program": "dft", "energy_above_hull_meV_per_atom": 83, "magnetic_order": "none"}, "notes_on_the_results": {"notes": ["The zone's boundary is listed only where a wave doubles the cell. The softest mode there has 53% of its kinetic energy on O, 21% on Zn and 20% on P. O moves furthest.", "The displacements are rough, since they rest on long waves that slide layers, chains or molecules past one another.", "The remaining notes are on the crystal's structure and ground state.", "Its volume ends 5% smaller than in the measured structure from which it began. The calculation leaves out thermal and zero-point expansion."]}, "run_times": {"this_property": ["r²SCAN+rVV10 single point, 460 runs: from 7 s (33 atoms, 64 k-points) to 32 s (66 atoms, 32 k-points) on 16 vCPUs (AMD EPYC), summing to 2.6 h.", "r²SCAN DFPT permittivity and Born charges with their ground state (33 atoms, 36 k-points, further k-points of its own for the field's response): 15 s on 16 vCPUs (AMD EPYC).", "phonopy, phonon spectrum and thermal properties from given force constants (33 atoms): 19 s on 4 vCPUs (AMD EPYC).", "phonopy, phonon density of states from given force constants (33 atoms): 8 s on 4 vCPUs (AMD EPYC).", "phonopy, phonon dispersion from given force constants (33 atoms): 2 s on 4 vCPUs (AMD EPYC).", "Together these used 42 vCPU-hours."]}}